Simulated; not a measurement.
{"formula": "Sc6Ru5Si", "space_group": "Cmmm", "property": "Mössbauer parameters", "of": {"nucleus": "99Ru"}, "method": {"name": "r²SCAN", "program": "dft", "known_error": "In our tests its isomer shifts missed 11 measured ones by 0.06 mm/s on average, of a range of 1.9."}, "notes": ["The parameters are for atoms at rest. Velocities are for the γ ray of 89.4 keV. The coupling is eQVzz, for the excited level's tabulated quadrupole moment Q of +231 mb (Stone, IAEA, INDC(NDS)-0833, 2021). A site's number counts its element's sites in the structure's order.", "The isomer shift is against Ru metal, from the density at the nucleus by a straight line that is fitted to the measured shifts of 11 sites. Four of those are complex ions, which we calculated in salts of our own choice. We haven't compared this nucleus's calculated couplings with measured ones."], "caution": "Some of these results are doubtful; see the notes after them.", "values": {"sites": {"Ru1": {"isomer_shift_mm_per_s": -0.05, "quadrupole_coupling_mm_per_s": 0.6, "Vzz_1e21_V_per_m2": 7.78, "asymmetry": 0.44, "Vzz_axis": "along c"}, "Ru2": {"isomer_shift_mm_per_s": -0.09, "quadrupole_coupling_mm_per_s": -0.07}, "Ru3": {"isomer_shift_mm_per_s": -0.12, "quadrupole_coupling_mm_per_s": -0.42, "Vzz_1e21_V_per_m2": -5.39, "asymmetry": 0.39, "Vzz_axis": "along c"}}, "mean_isomer_shift_mm_per_s": -0.09}, "structure": {"cell": {"a": 4.504, "b": 13.566, "c": 6.463}, "sites": [["Sc", "4k", 0, 0, 0.2397], ["Sc", "8n", 0, 0.3298, 0.246], ["Ru", "2b", 0.5, 0, 0], ["Ru", "4i", 0, 0.1661, 0], ["Ru", "4j", 0, 0.1631, 0.5], ["Si", "2c", 0.5, 0, 0.5]], "relaxed_in": "r²SCAN", "starting_structure": "a calculated one from the Alexandria database"}, "ground_state": {"method": "r²SCAN", "program": "dft", "energy_above_hull_meV_per_atom": 32, "magnetic_order": "none"}, "notes_on_the_results": {"notes": ["At Ru2, a coarser mesh of k-points changes the quadrupole coupling by 0.02 mm/s.", "So its gradient, in 10²¹ V/m², isn't given as a value: Vzz = −0.85 along c and η = 0.82.", "By Löwdin's projections, Ru1's d orbitals hold 7.58 electrons, and dxy + dx²−y² − (dxz + dyz)/2 − dz² is +0.12, with z along the axis of Vzz; Ru2's d orbitals hold 7.60 electrons, and dxy + dx²−y² − (dxz + dyz)/2 − dz² is 0.00, with z along the axis of Vzz; Ru3's d orbitals hold 7.58 electrons, and dxy + dx²−y² − (dxz + dyz)/2 − dz² is −0.05, with z along the axis of Vzz. These counts move charge from anions to cations, so they compare only between sites with like neighbours, and to about 0.03 electron. A positive imbalance makes Vzz more positive, but uneven p orbitals, which aren't counted, often outweigh it."]}, "run_times": {"this_property": ["r²SCAN single point with electric field gradients (12 atoms, 960 k-points): 20 s on 16 vCPUs (AMD EPYC).", "r²SCAN single point with electric field gradients (12 atoms, 432 k-points): 31 s on 4 vCPUs (AMD EPYC).", "r²SCAN single point (12 atoms, 432 k-points): 43 s on 4 vCPUs (AMD EPYC).", "Together these used 10 vCPU-minutes."]}}